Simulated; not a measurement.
{"subject": "4H-SiC with As on 0.781% of the C sites (3.8×10²⁰ cm⁻³)", "series": ["Dopants on 0.781% of the C sites of 4H-SiC (3.8×10²⁰ cm⁻³)", "As on C in 4H-SiC"], "host": {"name": "4H-SiC", "space_group": "P6_3mc", "conventional_vectors_ang": {"a": [1.539, -2.665, 0.0], "b": [-3.078, 0.0, 0.0], "c": [0.0, 0.0, -10.077]}, "about": "Its lattice was relaxed beforehand in our DFT code, with r²SCAN.", "conduction_edge_at": "M", "valence_edge_at": "Γ"}, "cell": {"about": "One neutral dopant in a periodic cell with the undoped lattice, so the dopants form an ordered array, all of them substitutional, with no pairs, clusters or compensating defects. It doesn't show whether so much can be dissolved, or how much of it would be active in a real sample. In particular, one neutral dopant can't form a negative DX centre by taking another's electron.", "formula": "Si128C127As", "nearest_dopants_apart_ang": 12.3, "vectors_ang": [[12.311, 0.0, 0.0], [-6.156, 10.662, 0.0], [0.0, 0.0, 20.154]]}, "structure": {"method": "r²SCAN in VASP 6.6.1 (our patched build), on a k-mesh of 3×3×3, through Γ, with our own optimiser. PBEsol first relaxed 12 starts with no symmetry in a cell of 72 atoms: the dopant on each of the 2 distinct sites, and on the best one or two, with its neighbours moved out or in, with a bond broken in either of two ways, and shaken. r²SCAN then relaxed the lowest few there, each with the symmetry that it nearly had, and the best once more with no symmetry and a bond stretched. The lowest, and up to three others that might be lower at this concentration, were then relaxed in this cell. A form with less symmetry is taken only if it's lower by about 0.03 eV. In r²SCAN, a dopant whose valence differs from the replaced atom's began with a moment, and unless one is given lost it, or was lower without it. A hybrid's own relaxation, which wasn't run, might trap a carrier that this leaves free.", "site": "C 2b, beside 4 Si (hexagonal)", "point_group": "3m", "keeps_the_site's_symmetry": true, "dopant's_move_ang": 0.0, "bonds_ang": ["Si 2.193", "Si 2.193", "Si 2.193", "Si 2.208"], "the_replaced_atom's_bonds_ang": ["Si 1.883", "Si 1.883", "Si 1.883", "Si 1.895"], "atoms_near_the_dopant_ang": ["As 0.000 0.000 0.000", "Si 1.789 1.033 0.739", "Si -1.789 1.033 0.739", "Si 0.000 -2.065 0.739", "Si 0.000 0.000 -2.208", "C -1.570 2.715 0.002", "C 1.567 -2.717 0.002", "C 3.137 0.002 0.002", "C 1.570 2.715 0.002", "C -3.137 0.002 0.002", "C -1.567 -2.717 0.002", "C 1.571 0.907 2.577", "C -1.571 0.907 2.577", "C 0.000 -1.814 2.577", "C 1.571 0.907 -2.590", "C -1.571 0.907 -2.590", "C 0.000 -1.814 -2.590", "Si 0.000 3.564 0.635", "Si 3.086 -1.782 0.635", "Si -3.086 -1.782 0.635", "Si -1.548 2.671 -1.905", "Si 1.540 -2.676 -1.905", "Si 3.088 0.005 -1.905", "Si 1.548 2.671 -1.905", "Si -3.088 0.005 -1.905", "Si -1.540 -2.676 -1.905", "Si 1.549 -0.894 3.164", "Si 0.000 1.788 3.164", "Si -1.549 -0.894 3.164"], "other_forms": [{"energy_over_it_eV": 0.01, "site": "C 2a, beside 4 Si (quasi-cubic)", "point_group": "3m", "keeps_the_site's_symmetry": true, "dopant's_move_ang": 0.03, "bonds_ang": ["Si 2.197", "Si 2.197", "Si 2.197", "Si 2.202"]}], "notes": ["Another site or form lies close, and the other methods might prefer it."]}, "lattice_strain": {"method": "r²SCAN in VASP 6.6.1 (our patched build): the doped cell's stress, less the undoped cell's and corrected for the plane waves' cutoff and the forces left on its atoms, over the host's stiffness. This is the strain that would free the cell, to first order, averaged over the dopant's orientations. It includes the free carriers' own effect. The bands below are at the undoped lattice, and the gap's further change is the undoped host's under this strain, in r²SCAN.", "known_error": "Against measured lattices, for 17 dopants in Si, Ge, diamond, GaAs, GaSb and two oxides, the median error in the strain over the dopants' density was 0.25 Å³, or 9%, with every sign right, which passed our check. In those oxides, Nb's in SrTiO₃ was 1% too large, and Sn's in In₂O₃ 37% too small. It has no layered host.", "mean_linear_strain_percent": 0.195, "by_axis_percent": {"across c": 0.19, "along c": 0.206}, "linear_strain_over_the_dopants'_density_ang3": 5.16, "gap's_further_change_eV": -0.004}, "bands": {"method": "Each method is a self-consistent run in VASP 6.6.1 (our patched build) on the structure above, with a Gaussian smearing of 0.08 eV and no spin–orbit coupling. Our own script unfolds its orbitals by projecting them on the host's Bloch states. A doped cell's band edge is where most of the weight of the host's edge state has gone, so the dopant's own states may lie in the gap beyond it. Where the dopant splits degenerate states, an edge or valley is the mean of those that fold onto one k-point of the cell. Changes are from the same cell with no dopant, and an edge's own shift is against the mean potential at the cores of the host's atoms beyond the dopant's neighbours. A share on an atom is that of the weight within all the atoms' spheres. Carriers count as free where over half of their orbital (or 35%, if that gives a whole number of them) lies on the host's few states nearest the edge, or nearly all on its nearest dozen, and the edge itself holds some. Two filled orbitals that share one such state evenly count as one. The plane waves reach 430 eV, with the PAW files As_GW, C_GW and Si_GW. The undoped host's Fermi surface for that many carriers comes from fine k-meshes of its primitive cell, in the same method, at 0 K, and gives the rigid bands' values. The unfolded band's shift and slope at 4 pairs of k-points then give the values with the dopant, and those with the same carriers in a uniform background in its place. Those points lie away from the array's Bragg planes, on HSE06's surface for the nearest of 0.5, 1, 2 or 3 carriers in the cell. An ordered array also slows an orbital just by mixing in the host's states that it folds nearby, as a random alloy wouldn't. So the slope is divided by that which the same mixture of up to 14 of the nearest would have in the rigid bands. The Fermi level and the edges keep the array's repulsion between those states, except among nearly level ones, whose mean is taken. The optical mass is ne²/ε₀ωp², with ωp unscreened, so a measured plasma edge lies lower by about √ε∞. It has no enhancement by phonons. None of these functionals has the carriers' dynamical screening, which narrows a real doped crystal's gap, and only the hybrid has part of their exchange. The array folds host states near the conduction edge onto each other, and the dopant's self-consistent potential mixes them. The scattering potential is the root-mean-square matrix element between those that first become nearly level, about 0.00 eV from the edge and 1.18 Å⁻¹ apart, times the cell's volume. Where a second band is nearly level at the same wavevector, the mean includes the element with it too, which may be zero by symmetry. In the Born approximation the rate of scattering between them goes as its square. It isn't a mobility, and says nothing of scattering between other states. It's left out where the dopant mixes them strongly with further levels.", "known_error": "The masses missed our check against measured plasma energies: for 10 pairs of host and dopant, HSE06's median error was 32%, and the meta-GGAs' 19 to 34%. In HSE06, Mo in In₂O₃ got no mass, and counts as a miss. P in Ge was within 1%, Sn in In₂O₃ about 10% too light, C in GaAs 45% too heavy, and Nb in SrTiO₃ 65% too light. Two labs' masses for Al in ZnO themselves differ by a factor of 1.8. The rise of the absorption edge, or of the Fermi level over the valence edge, missed our check: for 10 donors in oxides and GaN, HSE06's was always above the measured one, by a median of 0.24 eV, or 82%, and the meta-GGAs' by 0.23 to 0.29 eV. It had the right order in 39 of the 41 pairs of one lab's samples that differ by over 0.05 eV. The gap's narrowing by carriers missed our check: for Si in β-Ga₂O₃ and Zn in GaAs, HSE06 gave only about 12% of that inferred from measurements, and the meta-GGAs about 5%. In our tests on F in ZnO and Al in Si, a cutoff of 620 eV with finer grids moved the meta-GGAs' change of gap, Fermi level and mass by at most 1%. For Al in 54 atoms of Si, a finer k-mesh moved HSE06's by 3%, 1% and under 1%. The array's shape matters. For 147 dopants in two shapes of cell, scaled to one concentration, r²SCAN's change of gap differed by a median of 0.012 eV (28% of it), and for one in ten by over 0.04 eV, or more than its own size. Between two shapes of cell, for 120 donors and acceptors in r²SCAN, the dopant's effect on the Fermi level differed by a median of 0.006 eV (2% of its depth), and for one in ten by over 0.04 eV (9%). Its effect on the mass differed by under 4% of the mass for nine in ten.", "r²SCAN, a meta-GGA": {"k_mesh": "3×3×3, through Γ", "spin": "It was run without spin.", "outcome": "Each dopant gives 1 free electron to the host's conduction band, or 3.8×10²⁰ cm⁻³.", "undoped_gap_eV": 2.605, "gap_change_eV": -0.065, "conduction_edge": {"shift_eV": -0.053, "weight_kept_percent": 92, "on_the_dopant_percent": 1.0, "split_between": [{"shift_eV": -0.166, "weight_percent": 26}, {"shift_eV": -0.006, "weight_percent": 71}]}, "valence_edge": {"shift_eV": 0.012, "weight_kept_percent": 98, "on_the_dopant_percent": 1.7}, "free_electrons": {"with_the_dopant": {"fermi_level_above_the_conduction_edge_eV": 0.165, "fermi_level_above_the_valence_edge_eV": 2.704, "optical_mass_in_electron_masses": 0.417, "unscreened_plasma_energy_eV": 1.12}, "undoped_in_a_uniform_background": {"gap_change_eV": -0.003, "fermi_level_above_the_conduction_edge_eV": 0.212, "optical_mass_in_electron_masses": 0.406, "unscreened_plasma_energy_eV": 1.13}, "undoped_with_rigid_bands": {"fermi_level_above_the_conduction_edge_eV": 0.212, "optical_mass_in_electron_masses": 0.406, "optical_mass_by_axis": {"across c": 0.388, "along c": 0.446}, "unscreened_plasma_energy_eV": 1.13, "states_at_the_fermi_level_per_eV_cm3": 4e+21}, "rigid_bands'_change_with_spin_orbit_coupling": {"fermi_level's_depth_eV": 0.0, "optical_mass_percent": 0}}, "band_at_the_fermi_surface": {"slope_over_the_undoped_band's": 0.97, "at_each_pair_of_k_points": [0.95, 0.95, 0.98, 0.99], "with_only_the_seven_nearest_put_down_to_the_array": 0.98, "with_the_array's_own_slowing": 0.99, "weight_kept_percent": 69, "on_the_dopant_percent": 1.8, "mostly_in_its_shell": "p", "on_the_replaced_atom_when_undoped_percent": 0.1}, "scattering_potential_for_electrons_eV_ang3": 130.0, "notes": ["The mass with the dopant is rough, and may change much with the cell, since the band keeps only 69% of its weight at the sampled k-points."]}, "TASK, a meta-GGA made for band gaps": {"k_mesh": "3×3×3, through Γ", "spin": "It was run without spin.", "outcome": "Each dopant gives 1 free electron to the host's conduction band, or 3.8×10²⁰ cm⁻³.", "undoped_gap_eV": 2.955, "gap_change_eV": -0.078, "conduction_edge": {"shift_eV": -0.064, "weight_kept_percent": 93, "on_the_dopant_percent": 1.0, "split_between": [{"shift_eV": -0.197, "weight_percent": 27}, {"shift_eV": -0.011, "weight_percent": 66}]}, "valence_edge": {"shift_eV": 0.014, "weight_kept_percent": 98, "on_the_dopant_percent": 1.9}, "free_electrons": {"with_the_dopant": {"fermi_level_above_the_conduction_edge_eV": 0.184, "fermi_level_above_the_valence_edge_eV": 3.06, "optical_mass_in_electron_masses": 0.414, "unscreened_plasma_energy_eV": 1.12}, "undoped_in_a_uniform_background": {"gap_change_eV": -0.01, "fermi_level_above_the_conduction_edge_eV": 0.246, "optical_mass_in_electron_masses": 0.389, "unscreened_plasma_energy_eV": 1.16}, "undoped_with_rigid_bands": {"fermi_level_above_the_conduction_edge_eV": 0.245, "optical_mass_in_electron_masses": 0.39, "optical_mass_by_axis": {"across c": 0.384, "along c": 0.402}, "unscreened_plasma_energy_eV": 1.16, "states_at_the_fermi_level_per_eV_cm3": 3e+21}}, "band_at_the_fermi_surface": {"slope_over_the_undoped_band's": 0.94, "at_each_pair_of_k_points": [0.88, 0.89, 0.95, 1.0], "with_only_the_seven_nearest_put_down_to_the_array": 0.95, "with_the_array's_own_slowing": 1.0, "weight_kept_percent": 69, "on_the_dopant_percent": 1.8, "mostly_in_its_shell": "p", "on_the_replaced_atom_when_undoped_percent": 0.2}, "scattering_potential_for_electrons_eV_ang3": 160.0, "notes": ["The mass with the dopant is rough, and may change much with the cell, since the band keeps only 69% of its weight at the sampled k-points."]}, "LAK, a meta-GGA made for gaps and bonding": {"k_mesh": "3×3×3, through Γ", "spin": "It was run without spin.", "outcome": "Each dopant gives 1 free electron to the host's conduction band, or 3.8×10²⁰ cm⁻³.", "undoped_gap_eV": 3.008, "gap_change_eV": -0.08, "conduction_edge": {"shift_eV": -0.066, "weight_kept_percent": 90, "on_the_dopant_percent": 1.0, "split_between": [{"shift_eV": -0.216, "weight_percent": 24}, {"shift_eV": -0.011, "weight_percent": 72}]}, "valence_edge": {"shift_eV": 0.014, "weight_kept_percent": 98, "on_the_dopant_percent": 2.0}, "free_electrons": {"undoped_in_a_uniform_background": {"gap_change_eV": -0.009, "fermi_level_above_the_conduction_edge_eV": 0.207, "optical_mass_in_electron_masses": 0.42, "unscreened_plasma_energy_eV": 1.11}, "undoped_with_rigid_bands": {"fermi_level_above_the_conduction_edge_eV": 0.207, "optical_mass_in_electron_masses": 0.421, "optical_mass_by_axis": {"across c": 0.405, "along c": 0.457}, "unscreened_plasma_energy_eV": 1.11, "states_at_the_fermi_level_per_eV_cm3": 4e+21}}, "scattering_potential_for_electrons_eV_ang3": 170.0, "notes": ["We couldn't follow the unfolded band at the sampled k-points, where the dopant mixes strongly with it or another band crosses it, so it's given no Fermi level or mass."]}, "no_result": {"HSE06": "It wasn't run in this cell."}, "agreement": "The methods agree on the number of free carriers. At the undoped lattice the gap narrows in r²SCAN, TASK and LAK. Against the rigid bands', the optical mass changes by no more than 8% in r²SCAN and TASK."}, "run_times": ["PBEsol relaxation of a doped cell in VASP, 12 runs (72 atoms): 152 to 406 s each on 8 vCPUs (AMD EPYC, Intel Xeon).", "r²SCAN relaxation of a doped cell in VASP, 5 runs (72 to 256 atoms): 578 to 7,208 s each on 32 vCPUs (AMD EPYC, Intel Xeon).", "r²SCAN bands of the doped cell in VASP (256 atoms): 2,531 s on 32 vCPUs (AMD EPYC).", "r²SCAN bands of the undoped cell in VASP (256 atoms): 3,267 s on 32 vCPUs (Intel Xeon).", "r²SCAN bands of the undoped cell with carriers in a uniform background in VASP (256 atoms): 6,161 s on 32 vCPUs (AMD EPYC).", "TASK bands of the doped cell in VASP (256 atoms): 3,071 s on 32 vCPUs (Intel Xeon).", "TASK bands of the undoped cell in VASP (256 atoms): 3,277 s on 32 vCPUs (AMD EPYC).", "TASK bands of the undoped cell with carriers in a uniform background in VASP (256 atoms): 3,029 s on 32 vCPUs (AMD EPYC).", "LAK bands of the doped cell in VASP (256 atoms): 4,227 s on 32 vCPUs (AMD EPYC).", "LAK bands of the undoped cell in VASP (256 atoms): 4,668 s on 32 vCPUs (Intel Xeon).", "LAK bands of the undoped cell with carriers in a uniform background in VASP (256 atoms): 2,923 s on 32 vCPUs (AMD EPYC).", "r²SCAN stress of the doped cell in VASP (256 atoms): 4,813 s on 32 vCPUs (Intel Xeon).", "r²SCAN stress of the undoped cell in VASP (256 atoms): 3,316 s on 32 vCPUs (AMD EPYC)."]}